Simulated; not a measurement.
{"formula": "Rb2LaScS4", "space_group": "P2/m", "property": "band gap", "method": {"name": "HSE06, without phonons or spin–orbit coupling, but for the values that name the coupling", "program": "dft", "known_error": "In our tests on 150 semiconductors to which it gave 1 to 4 eV, HSE06 missed the measured gap by 0.3 eV on average, and was up to about 1 eV too narrow in ionic ones."}, "notes": ["Coordinates of k are in the reciprocal axes of the conventional cell."], "values": {"band_gap_eV": 2.97, "gap_type": "direct", "valence_top_at": "Γ", "conduction_bottom_at": "Γ", "least_direct_gap_eV": 2.97, "band_gap_with_spin_orbit_eV": 2.95}, "structure": {"cell": {"a": 7.057, "b": 4.069, "c": 7.941, "beta": 107.07}, "sites": [["Rb", "1a", 0, 0, 0], ["Rb", "1e", 0.5, 0.5, 0], ["La", "1f", 0, 0.5, 0.5], ["Sc", "1g", 0.5, 0, 0.5], ["S", "2m", 0.2566, 0, 0.696], ["S", "2n", 0.2909, 0.5, 0.3122]], "relaxed_in": "r²SCAN+rVV10", "starting_structure": "a calculated one from the Alexandria database"}, "ground_state": {"method": "r²SCAN+rVV10", "program": "dft", "energy_above_hull_meV_per_atom": 43, "band_gap_eV": 2.33, "magnetic_order": "none"}, "notes_on_the_results": {"notes": ["The conduction bands are as low at the zone-boundary point k = (0.5, 0.5, −0.5), to within 0.01 eV.", "The gap with spin–orbit coupling is HSE06's, less the 0.02 eV that the coupling takes from the gap in r²SCAN on this structure."]}, "run_times": {"this_property": ["HSE06 single point with band energies (8 atoms, 50 k-points, bands at 6 k-points): 12 s on 16 vCPUs (Intel Xeon).", "r²SCAN single point, 2 runs (8 atoms): 8 s (48 k-points) and 22 s (168 k-points) on 4 vCPUs (Intel Xeon).", "r²SCAN single point with band energies, 2 runs (8 atoms, 48 k-points): 12 s (bands at 20 k-points) and 18 s (bands at 98 k-points) on 4 vCPUs (Intel Xeon).", "r²SCAN+SOC single point with band energies (8 atoms, 48 k-points, with a search for the band edges over many further k-points): 12 s on 16 vCPUs (Intel Xeon).", "Together these used 10 vCPU-minutes.", "Of these, the runs added for a study of the band edges with spin–orbit coupling (methods run: r²SCAN, r²SCAN+SOC) used 7.2 vCPU-minutes.", "A calculation may also rest on runs that weren't added for it."]}}